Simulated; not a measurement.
{"formula": "Ru9Zn7Sb8", "space_group": "Fm-3m", "property": "electric field gradients and quadrupole couplings", "method": {"name": "r²SCAN", "program": "dft", "known_error": "In our tests on 74 crystals, 83 quadrupole couplings of various elements lay typically 10% from the measured ones, and within 25% four times in five, though small ones can be far off."}, "notes": ["The gradients are for atoms at rest. Vzz is the tensor's principal value of largest size. A coupling is the size of eQVzz/h, for the isotope's tabulated quadrupole moment Q (Stone, IAEA, INDC(NDS)-0833, 2021). A site's number counts its element's sites in the structure's order.", "Spin–orbit coupling is left out, which can move the gradients at and beside Sb. In our tests it moved some heavy elements' by next to nothing, and Bi's in Bi₂Se₃ by over half."], "caution": "Some of these results are doubtful; see the notes after them.", "values": {"sites": {"Ru1": {"Vzz_1e21_V_per_m2": 0.0}, "Ru2": {"Vzz_1e21_V_per_m2": 3.63, "asymmetry": 0.0, "isotope": "101Ru", "quadrupole_coupling_size_MHz": 40.4, "highest_NQR_line_MHz": 12.1}, "Zn1": {"Vzz_1e21_V_per_m2": 0.0}, "Zn2": {"Vzz_1e21_V_per_m2": 9.65, "asymmetry": 0.87, "isotope": "67Zn", "quadrupole_coupling_size_MHz": 28.5, "highest_NQR_line_MHz": 7.68}, "Sb1": {"Vzz_1e21_V_per_m2": 0.0}, "Sb2": {"Vzz_1e21_V_per_m2": -15.1, "asymmetry": 0.0, "Vzz_axis": "along ⟨100⟩ (towards a neighbouring Ru)", "isotope": "121Sb", "quadrupole_coupling_size_MHz": 199, "highest_NQR_line_MHz": 59.6}}}, "structure": {"cell": {"a": 11.904}, "sites": [["Ru", "4a", 0, 0, 0], ["Ru", "32f", 0.3765, 0.3765, 0.3765], ["Zn", "4b", 0.5, 0.5, 0.5], ["Zn", "24d", 0, 0.25, 0.25], ["Sb", "8c", 0.25, 0.25, 0.25], ["Sb", "24e", 0.2263, 0, 0]], "relaxed_in": "r²SCAN", "starting_structure": "a measured one from the Crystallography Open Database"}, "ground_state": {"method": "r²SCAN", "program": "dft", "energy_above_hull_meV_per_atom": 0, "magnetic_order": "none"}, "notes_on_the_results": {"notes": ["By Löwdin's projections, Sb2's p orbital along the axis of Vzz holds 1.21 electrons, and the two across it 1.16 each on average. These counts move charge from anions to cations, so they compare only between sites with like neighbours, and to about 0.03 electron. In our tests an imbalance of under 0.2 electron followed the gradient poorly.", "At Ru2 and Zn2, a coarser mesh of k-points may change the gradient by up to a quarter, or by 0.04 × 10²¹ V/m² where it is small.", "Where the asymmetry is near 1, Vzz's sign and axis say little."]}, "run_times": {"this_property": ["r²SCAN single point with electric field gradients (24 atoms, 8×8×8 k-mesh): 19 s on 16 vCPUs (AMD EPYC).", "r²SCAN single point with electric field gradients (24 atoms, 6×6×6 k-mesh): 28 s on 4 vCPUs (AMD EPYC).", "r²SCAN single point (24 atoms, 6×6×6 k-mesh): 52 s on 4 vCPUs (AMD EPYC).", "Together these used 10 vCPU-minutes."]}}